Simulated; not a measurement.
{"formula": "YCu7O12", "space_group": "Im-3", "property": "surface energy and band edges", "of": {"face": "(1 0 0)", "terminations": ["YCu3O4, with 2 O at 1.22 Å beneath it as cut", "2 O, with 2 O at 0.17 Å and 4 Cu at 0.59 Å beneath it as cut"]}, "method": {"name": "r²SCAN on a slab, with HSE06 for the band edges that are marked so", "program": "dft", "known_error": "Magnets with a gap are untested, and on ten faces of other crystals ionisation energies were on average 0.8 eV too low in r²SCAN and 0.4 eV off in HSE06, and up to 1.7 and 1.1 too low."}, "notes": ["The slab was started in the crystal's magnetic order, and no other was tried at the face.", "The band edges given are the crystal's own.", "The surface stress is rough: in our test on one face of a metal, it went from 0.8 to 1.9 N/m with the mesh and the thickness.", "The moments are sizes, for each element's outermost atoms, however deep those lie. Each is within a sphere whose radius is about 0.4 of its atom's shortest bond, so a change in that bond at the face changes the value by that alone.", "The cut breaks 15.3 Cu–O (1.85 to 1.94 Å) and 7.7 Y–O (2.54 Å) bonds per nm², for the two new faces together.", "The slab's two sides differ, so its energy and stress are their means, and any pair of numbers is in the order of the terminations.", "The slab's atoms weren't shaken in DFT, so any distortion that orders the orbitals at the face may have been missed. In our tests with a U on six faces whose ions have a choice of orbitals, shaking lowered two surface energies, by 12 and 23%.", "The slab is bare and stoichiometric. A learned potential (PET-OMat) chose its cut and starting positions, from which r²SCAN relaxed it, with its middle held. A reconstruction may have been missed.", "The remaining notes are on the crystal's structure and ground state.", "r²SCAN can choose the wrong magnetic order, or give one to a crystal that really has none."], "caution": "Some of these results are doubtful; see the notes after them.", "values": {"mean_surface_energy_J_per_m2": 1.52, "ionisation_energy_eV": [5.18, 6.91], "electron_affinity_eV": [4.73, 6.46], "ionisation_energy_hse06_eV": [6.52, 7.21], "electron_affinity_hse06_eV": [4.63, 5.33], "work_function_eV": [4.9, 6.64], "mean_tensile_surface_stress_averaged_over_directions_N_per_m": 1.5, "outer_atoms_move_out_from_slab_middle_A": [{"Cu": {"least": -0.73, "greatest": 0.09}, "Y": -0.1, "O": 0.1}, {"O": 0.09}], "moment_within_spheres_of_topmost_atoms_μB": [{"Cu": {"least": 0.03, "greatest": 0.53}}, {"Cu": {"least": 0.03, "greatest": 0.69}}], "their_moment_within_spheres_in_the_crystal_μB": [{"Cu": 0.0}, {"Cu": 0.76}]}, "structure": {"cell": {"a": 7.227}, "sites": [["Y", "2a", 0, 0, 0], ["Cu", "6b", 0, 0.5, 0.5], ["Cu", "8c", 0.25, 0.25, 0.25], ["O", "24g", 0, 0.1691, 0.3075]], "relaxed_in": "r²SCAN", "starting_structure": "a calculated one from the Materials Project", "slab": {"atoms": 120, "thickness_A": 21.7, "surface_cell": {"a": 7.23, "b": 7.23, "gamma": 90.0}}}, "ground_state": {"method": "r²SCAN", "program": "dft", "energy_above_hull_meV_per_atom": 24, "magnetic_order": "antiferromagnetic"}, "notes_on_the_results": {"notes": ["Those differ slightly, which adds to the error of any difference between the runs, and can by itself fail a check.", "Relaxing forms new Cu–O bonds of 1.92 Å in place of severed ones.", "The slab has no gap. That may be because its faces have states of their own or charge passes between them, but also because its d or f electrons have filled other orbitals than in the crystal, so all its values are doubtful.", "HSE06 was run on a mesh that is coarse for a slab with no gap, so its band edges are less sure.", "HSE06 changes the step in potential across the face by 0.7 eV, far more than usual, so its band edges are less sure.", "Another cut of this face gives 1.57 J/m².", "The remaining notes are on the crystal's structure and ground state.", "Without a U, the gap in r²SCAN of a compound with moments on an open d shell can be several times too narrow."]}, "run_times": {"this_property": ["The learned potential PET-OMat, first guess at the structure, which DFT may not use (40 atoms): 10 s on 4 vCPUs (AMD EPYC).", "The learned potential PET-OMat, screening and relaxations of candidate slabs, 5 runs: from 12 s (at most 96 atoms) to 3.2 min (at most 96 atoms, 2 faces) on 16 vCPUs (AMD EPYC), summing to 11 min.", "r²SCAN single point, 23 runs (spin-polarised): from 29 s (40 atoms, 84 k-points) to 40 min (120 atoms, 48 k-points, cell with vacuum) on 16 vCPUs, summing to 3.3 h.", "r²SCAN single point, 8 runs (spin-polarised, cell with vacuum): from 19 min (120 atoms, 48 k-points) to 85 min (240 atoms, 30 k-points) on 32 vCPUs, summing to 5.2 h.", "r²SCAN relaxation in a fixed cell, 14 runs (spin-polarised, cell with vacuum): from 2.9 min (80 atoms, 12 k-points, 5 steps) to 20 min (160 atoms, 6 k-points, 10 steps) on 16 vCPUs (AMD EPYC), summing to 2.7 h.", "r²SCAN relaxation in a fixed cell, 3 runs (12 k-points, spin-polarised, cell with vacuum): from 19 min (160 atoms, 10 steps) to 70 min (240 atoms, 11 steps) on 32 vCPUs, summing to 2.2 h.", "r²SCAN single point with band energies, 4 runs (spin-polarised): from 15 s (40 atoms, 54 k-points, bands at 1 k-point) to 23 min (120 atoms, 48 k-points, bands at 17 k-points, cell with vacuum) on 16 vCPUs (AMD EPYC), summing to 44 min.", "r²SCAN single point with band energies (40 atoms, 3×3×3 k-mesh, bands at 1 k-point, spin-polarised): 19 s on 4 vCPUs (AMD EPYC).", "r²SCAN single point with band energies, 2 runs (240 atoms, 30 k-points, bands at 14 k-points, spin-polarised, cell with vacuum): 60 to 71 min each on 32 vCPUs (Intel Xeon).", "HSE06 single point with band energies (40 atoms, 3×3×3 k-mesh, bands at 3 k-points, spin-polarised): 82 s on 32 vCPUs (AMD EPYC).", "HSE06 single point, 2 runs (80 atoms, 6 k-points, spin-polarised, cell with vacuum): 19 to 25 min each on 16 vCPUs (AMD EPYC).", "HSE06 single point, 2 runs (80 atoms, 9 k-points, spin-polarised, cell with vacuum): 12 min each on 32 vCPUs (AMD EPYC).", "r²SCAN single point, with its SCF unconverged (120 atoms, 12 k-points, spin-polarised, cell with vacuum): 50 min on 16 vCPUs (AMD EPYC).", "r²SCAN single point (120 atoms, 12 k-points, spin-polarised, cell with vacuum): 2.1 h on 32 vCPUs (AMD EPYC).", "Together these used 523 vCPU-hours.", "These runs were for 6 cuts of its faces together."]}}